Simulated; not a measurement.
{"formula": "C6H14ClEuN10O7", "space_group": "P-1", "property": "Bader charges", "method": {"name": "r²SCAN+rVV10, with Bader's analysis of the density", "program": "our DFT code", "known_error": "In our tests on over 100 crystals, our DFT code's and VASP's mean charges of an element differed by 0.01 e in the median, and by about 0.3 e at most, in perchlorates, where our DFT code's match a calculation with all the electrons."}, "notes": ["Sites are numbered by element in the order of the structure's list, and are given only where an element's atoms differ by 0.05 e or more.", "A Bader charge is not an oxidation state: in a salt it's usually smaller, and in an alloy it also counts how the atoms share the space.", "Our own script averages the atoms' charges, and gives any maximum of the density on a bond between two like atoms of a non-metal or metalloid to those atoms.", "The remaining notes are on the crystal's structure and ground state.", "r²SCAN puts Eu's filled 4f levels too high, which narrows the gap of a compound of divalent Eu or closes it, and its volume can be 5% too small. It also binds trivalent Eu too weakly, by about 0.6 eV for each Eu atom beyond its usual error, in our test against measurement.", "Beside the open 4f shell of trivalent Ce, Eu or Yb, the gap in r²SCAN+rVV10 usually opens at the 4f levels, and was 4 to 8 times too narrow in our tests on five oxides.", "r²SCAN+rVV10 can choose the wrong magnetic order, or give one to a crystal that really has none."], "caution": "The crystal's structure or ground state is in some doubt; see the notes after the results.", "values": {"mean_charges_e": {"Eu": 2.24, "C": 1.25, "O": -1.27, "N": -0.62, "H": 0.44, "Cl": -0.75}, "charges_of_unlike_sites_e": {"C1": 1.76, "C2": 0.34, "C3": 1.78, "C4": 1.64, "C5": 0.32, "C6": 1.67, "O1": -1.3, "O2": -1.24, "O3": -1.27, "O4": -1.27, "O5": -1.28, "O6": -1.26, "O7": -1.24, "N1": -0.08, "N2": -1.28, "N3": -0.88, "N4": -0.78, "N5": -0.09, "N6": -0.16, "N7": -0.89, "N8": -0.08, "N9": -0.73, "N10": -1.28, "H1": 0.11, "H2": 0.61, "H3": 0.61, "H4": 0.12, "H5": 0.49, "H6": 0.47, "H7": 0.61, "H8": 0.63, "H9": 0.11, "H10": 0.63, "H11": 0.15, "H12": 0.48, "H13": 0.62, "H14": 0.47}, "mean_basin_volumes_Å3": {"Eu": 14.5, "C": 6.0, "O": 16.2, "N": 13.3, "H": 3.4, "Cl": 32.8}}, "structure": {"cell": {"a": 9.077, "b": 10.039, "c": 9.875, "alpha": 61.51, "beta": 76.56, "gamma": 86.47}, "sites": [["Eu", "2i", 0.1516, 0.1177, 0.0344], ["C", "2i", 0.0841, 0.2303, 0.722], ["C", "2i", 0.1074, 0.2738, 0.5478], ["C", "2i", 0.2273, 0.84, 0.9235], ["C", "2i", 0.2486, 0.5204, 0.8998], ["C", "2i", 0.3604, 0.7467, 0.8997], ["C", "2i", 0.3652, 0.4093, 0.4256], ["O", "2i", 0.0011, 0.1128, 0.8217], ["O", "2i", 0.0604, 0.1096, 0.2926], ["O", "2i", 0.0968, 0.7913, 0.9402], ["O", "2i", 0.1535, 0.3067, 0.76], ["O", "2i", 0.2635, 0.9602, 0.9203], ["O", "2i", 0.3168, 0.9446, 0.2087], ["O", "2i", 0.4185, 0.1938, 0.9], ["N", "2i", 0.1663, 0.5463, 0.3874], ["N", "2i", 0.2161, 0.5877, 0.7559], ["N", "2i", 0.2125, 0.4033, 0.4485], ["N", "2i", 0.2293, 0.3731, 0.0046], ["N", "2i", 0.2876, 0.3556, 0.1263], ["N", "2i", 0.287, 0.6335, 0.3298], ["N", "2i", 0.3167, 0.5895, 0.9591], ["N", "2i", 0.3383, 0.483, 0.1019], ["N", "2i", 0.4132, 0.5551, 0.3508], ["N", "2i", 0.4495, 0.2884, 0.4741], ["H", "2i", -0.0005, 0.2993, 0.5132], ["H", "2i", 0.0459, 0.9195, 0.6512], ["H", "2i", 0.1228, 0.0698, 0.3705], ["H", "2i", 0.1518, 0.1773, 0.5319], ["H", "2i", 0.1615, 0.5179, 0.7333], ["H", "2i", 0.1873, 0.6973, 0.7126], ["H", "2i", 0.321, 0.9533, 0.3024], ["H", "2i", 0.2944, 0.8348, 0.2494], ["H", "2i", 0.4125, 0.7985, 0.7729], ["H", "2i", 0.4517, 0.292, 0.8046], ["H", "2i", 0.4445, 0.7509, 0.9605], ["H", "2i", 0.4077, 0.1867, 0.4964], ["H", "2i", 0.4717, 0.1178, 0.8763], ["H", "2i", 0.437, 0.6904, 0.5681], ["Cl", "2i", 0.2802, 0.9624, 0.5211]], "relaxed_in": "r²SCAN+rVV10", "starting_structure": "a measured one from the Crystallography Open Database"}, "ground_state": {"method": "r²SCAN+rVV10", "program": "our DFT code", "energy_above_hull_meV_per_atom": 187, "magnetic_order": "antiferromagnetic"}, "notes_on_the_results": {"notes": ["The remaining notes are on the crystal's structure and ground state.", "Its volume ends 6% smaller than in the measured structure from which it began. The calculation leaves out thermal and zero-point expansion.", "Its Eu has a moment of about 6 μB, which marks it as trivalent, or nearly so. The real trivalent ion has no moment in its ground state, since its orbital moment, which is left out here, cancels its spin. r²SCAN+rVV10 also puts its one empty majority-spin 4f level at or just above the Fermi level, which closes any real gap or makes it far too narrow."]}, "run_times": {"this_property": ["Our DFT code, r²SCAN+rVV10 single point with Bader charges (78 atoms, 60 k-points, spin-polarised): 10 min on 16 vCPUs (AMD EPYC)."]}}